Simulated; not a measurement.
{"formula": "CsMnFe2Br8", "space_group": "Cm", "property": "magnetic ground state among collinear orders", "method": {"name": "r²SCAN+U+rVV10 (U = 1.7 eV on Mn and 2.5 eV on Fe)", "program": "dft", "known_error": "On oxides and halides with a U in our tests, it told rightly whether a magnet has a net moment or is an antiferromagnet in 158 of 184, missed measured ordered moments by 0.3 μB on average, and gave an order to 10 of 11 that really have none. Its competing phases and elements may have used any of our builds. Put on one zero, their energies agreed within 0.13 meV per atom in nine of ten, but about one magnetic run in fifty ended in another state."}, "notes": ["The moments are spins alone, and a site's is that within a sphere whose radius is about 0.4 of its atom's shortest bond.", "A label such as Fe2 counts that element's sites, in the structure's order.", "In our tests on five chlorides and bromides, the gap in r²SCAN with a U was up to 1.5 eV too narrow.", "With a U, an order of the d orbitals can distort a crystal far more than it really does."], "caution": "Some of these results are doubtful; see the notes after them.", "structure": {"cell": {"a": 10.79, "b": 7.478, "c": 9.923, "beta": 101.03}, "sites": [["Cs", "2a", 0, 0, 0], ["Mn", "2a", 0.0091, 0, 0.523], ["Fe", "2a", 0.3807, 0, 0.7155], ["Fe", "2a", 0.6002, 0, 0.3054], ["Br", "2a", 0.2413, 0, 0.4902], ["Br", "2a", 0.3284, 0, 0.9396], ["Br", "2a", 0.6782, 0, 0.102], ["Br", "2a", 0.7564, 0, 0.5072], ["Br", "4b", 0.0382, 0.2528, 0.7066], ["Br", "4b", 0.4638, 0.2497, 0.3073]], "relaxed_in": "r²SCAN+U+rVV10 (U = 1.7 eV on Mn and 2.5 eV on Fe)", "starting_structure": "a calculated one from the Alexandria database"}, "values": {"magnetic_order": "ferrimagnetic", "kind_of_order_is_decided_in_this_method": false, "net_moment_μB_per_formula_unit": 4.0, "magnetisation_T": 0.12, "site_moments_μB": {"Mn": -4.46, "Fe2": 3.86, "Fe1": 3.52, "Br4": 0.12, "Br3": 0.15, "Br2": 0.04, "Br6": 0.11}, "list_of_orders": [{"order": "the ground state's order (spins opposed in all of the Fe1–Mn pairs at 4.07 Å, all of the Fe2–Mn pairs at 4.53 Å and none of the Fe1–Fe2 pairs at 5.89 Å)", "energy_meV_per_magnetic_atom": -47}, {"order": "spins opposed in all of the Fe1–Mn pairs at 4.07 Å, all of the Fe2–Mn pairs at 4.53 Å and all of the Fe1–Fe2 pairs at 5.89 Å", "energy_meV_per_magnetic_atom": -47}, {"order": "spins opposed in all of the Fe1–Mn pairs at 4.07 Å, half of the Fe2–Mn pairs at 4.53 Å and none of the Fe1–Fe2 pairs at 5.89 Å", "energy_meV_per_magnetic_atom": -35}, {"order": "parallel spins", "energy_meV_per_magnetic_atom": 0}]}, "ground_state": {"method": "r²SCAN+U+rVV10", "program": "dft", "energy_above_hull_meV_per_atom": 72}, "notes_on_the_results": {"notes": ["By their coarse meshes of k-points, the list's energies can be several meV off.", "The crystal's relaxation began in space group C2/m with 12 atoms in the primitive cell, and didn't keep that symmetry.", "The magnetic order is undecided, since the lowest states are too close to rank with confidence. One of them has opposed spins and no net moment, and the values are for another. Spins are opposed in all of the Fe1–Mn pairs at 4.10 Å and in all of the Fe2–Mn pairs at 4.52 Å.", "This is the lowest state found from 24 collinear starts. The list's distances and energies, per Mn or Fe atom, are from rougher runs with fewer k-points, on the structure relaxed from parallel spins. With the two compared states relaxed and with the full k-points, this state lies 51 meV per Mn or Fe atom below parallel spins. The list leaves out further states, from −35 up.", "The electrons with a U may settle in several states, and this is the lowest that a search found in this cell. The orbitals with a U have less symmetry than the starting structure, and the atoms were free to follow."]}}